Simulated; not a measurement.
{"material": "amorphous SiO₂/largely crystalline HfO₂ with an oxide layer of 75% Sr and 25% Ga", "family": "dipole layers between amorphous silica and largely crystalline hafnia", "design": {"dopant": "Sr", "codopant": "Ga", "share": 25}, "added_cations_1e14_per_cm2": {"Ga": 1.81, "Sr": 5.44}, "method": "Learned potentials made this structure. NEP89 quenched the two films, and PET-MAD relaxed them, and then, with every mass set to 25 u, melted the middle of the stack at 5000 K, held it at 3200 K for 4.5 ps, cooled it to 1400 K in 9 ps and then to 100 K, and relaxed it. r²SCAN at 500 eV (PAW, Γ point, dipole correction) then relaxed it for up to 12 steps, towards 0.12 eV/Å. Atoms tagged 0 stayed where the potentials put them, and those tagged 2 moved as one body. The undoped stacks' and crystalline oxides' values were calculated beforehand in the DFT code, with the same PAW files. A threshold shift is the vacuum step of a blank, which is the same stack with a layer of HfO₂, less this stack's.", "check_against_measurements": "This method missed its check: for six elements, differences between mean shifts were 0.32 V off, where 0.25 was allowed and predicting no change gives 0.44. That supports a large change's direction, and not its size. The other quantities are unchecked. No measured shift was compared for Ga. Measured with Sr alone, in other stacks: the most negative of five caps of unknown dose (Kirsch et al., Applied Physics Letters, 2008), whose shifts were 0.25 to 0.6 V in size (Sivasubramani et al., VLSI Symposium 2007).", "limits": "There is no silicon channel, gate metal or fixed charge, and the layer was put at the interface by hand. The potentials have no explicit long-range electrostatics. PET-MAD's energies favour large dipoles more than r²SCAN's do, so it probably exaggerates differences between layers. The slab's free faces can set its gap. The melt's height is fixed by an assumed volume for each oxide, which the added thickness mostly repeats.", "note": "This is one small glass. Its step scatters from glass to glass by 0.6 to 1.2 V, depending on the layer, so only the mean of many is a prediction. A state's shares are as the DFT code divides it among the atoms, and another division would give other shares.", "zero_of_the_shifts": "The blank only adds HfO₂ to HfO₂, which should shift nothing, yet its vacuum step lies 0.26 ± 0.05 V from that of the stack with no layer, for an unknown cause. So the zero of these shifts is unsure by about that much, and those from the blank were mostly more negative than the measured ones.", "threshold_shift_of_all_cells_V": {"mean": -0.777, "standard_error": 0.074, "cells": 128, "mean_from_the_stack_with_no_layer": -0.512}, "r2SCAN": {"vacuum_step_hafnia_less_silica_eV": -1.186, "slab_gap_eV": 3.533, "highest_filled_state_shares": {"O": 0.95, "Si": 0.03, "Hf": 0.0, "Ga": 0.0, "Sr": 0.02}, "lowest_empty_state_shares": {"O": 0.4, "Si": 0.0, "Hf": 0.6, "Ga": 0.0, "Sr": 0.0}, "threshold_shift_V": 0.452, "largest_force_left_eV_per_angstrom": 0.108, "dopants": {"Ga": {"effective_coordination_number": 3.99, "oxygen_bond_angstrom": 1.858, "share_of_its_oxygens_on_Si": 0.25, "share_of_its_oxygens_on_Hf": 0.75}, "Sr": {"effective_coordination_number": 5.51, "oxygen_bond_angstrom": 2.528, "share_of_its_oxygens_on_Si": 0.56, "share_of_its_oxygens_on_Hf": 0.52}}, "Si_O_Si_bridges": 43, "oxygens_on_one_Si": 10, "O_O_bonds": 0}, "structure_from_the_learned_potentials": {"cell_angstrom": [10.5, 10.5, 29.0], "elements": "O O Si O O O O O O O Si O O O Si Si O O Si Si O O Si Si O O Si O Si Si O Si Si Si Si Si O Si Si O Si O Si O O O O O Si O O O O O O Si O O O O O O O Si O O Si O O O O O O Hf Hf Hf O O O Hf O O O O O Hf O O O Hf Hf Hf O O O Hf O O O O O Hf O O O O O O O Hf O O O O Hf O Hf O O Hf Hf O O O Hf O O O O O Hf O Hf Hf Hf Hf O Hf O O O Hf O Hf Ga Sr O O Ga O Sr Sr O Sr O Sr O O O O Sr", "tags": "10100010110100101111011010000011100011111111101011110000100000100001011122112221211122111112122221211212212122121111121221112222222111121112222111111111111111111", "positions_angstrom": [[8.492, 8.897, 10.033], [10.096, 2.97, 6.1], [1.35, 9.757, 11.381], [10.276, 7.886, 8.223], [8.275, 9.634, 7.579], [0.673, 5.413, 7.341], [6.406, 6.565, 10.47], [6.567, 9.819, 5.434], [1.247, 6.183, 9.763], [1.387, 0.548, 12.388], [7.968, 6.648, 6.448], [6.515, 7.277, 15.286], [10.433, 0.871, 7.644], [6.603, 4.826, 8.441], [6.551, 7.17, 11.969], [10.237, 1.318, 6.089], [4.271, 5.679, 14.435], [0.977, 0.585, 15.064], [8.837, 3.756, 11.769], [2.27, 5.43, 10.794], [8.426, 7.992, 5.593], [4.423, 1.947, 11.265], [5.809, 5.958, 14.638], [3.906, 7.888, 7.999], [3.472, 6.47, 11.148], [9.047, 0.356, 5.465], [1.273, 0.52, 8.475], [5.052, 3.951, 6.619], [8.095, 9.594, 5.967], [8.754, 8.41, 8.531], [5.514, 4.055, 10.594], [3.906, 8.026, 11.069], [4.216, 3.073, 10.174], [2.573, 0.771, 5.935], [4.541, 2.48, 7.07], [5.128, 10.182, 6.1], [2.712, 8.93, 11.683], [1.64, 1.37, 13.781], [8.892, 9.011, 11.633], [8.046, 7.745, 12.268], [6.67, 5.039, 10.022], [5.294, 8.242, 11.944], [0.644, 4.407, 13.358], [2.951, 4.099, 10.174], [1.621, 4.985, 12.214], [2.347, 10.496, 7.371], [8.94, 1.418, 9.743], [4.578, 6.407, 7.85], [10.102, 2.474, 9.574], [9.564, 4.684, 12.937], [8.324, 10.321, 12.312], [8.082, 4.683, 10.681], [7.896, 7.128, 8.018], [5.435, 1.147, 6.782], [3.135, 2.264, 6.274], [9.962, 4.317, 7.062], [3.075, 1.0, 17.164], [4.354, 2.448, 8.676], [2.32, 7.533, 7.76], [6.473, 6.124, 6.091], [8.878, 5.3, 6.338], [1.109, 0.936, 5.254], [4.139, 8.452, 9.508], [0.96, 6.769, 8.235], [9.624, 3.639, 8.509], [4.681, 8.892, 6.985], [5.628, 5.337, 7.242], [1.192, 1.972, 9.283], [3.78, 10.468, 5.176], [0.018, 8.876, 11.762], [10.193, 3.226, 11.04], [1.298, 9.993, 9.753], [5.701, 5.712, 21.814], [6.956, 2.21, 23.395], [7.008, 2.878, 16.424], [6.418, 2.307, 19.782], [8.424, 5.715, 22.0], [5.702, 2.211, 21.813], [5.664, 0.462, 23.77], [3.223, 8.067, 18.632], [5.662, 7.467, 23.769], [1.992, 9.816, 18.994], [9.812, 0.339, 20.159], [0.109, 5.456, 18.21], [0.409, 3.963, 23.762], [9.54, 7.463, 22.288], [0.165, 1.384, 17.818], [5.584, 2.643, 17.992], [6.971, 4.424, 19.576], [1.461, 10.248, 17.023], [8.49, 0.21, 18.051], [6.958, 9.209, 23.395], [4.47, 1.183, 19.948], [3.176, 2.214, 22.009], [5.704, 9.208, 21.812], [9.539, 3.963, 22.287], [0.41, 0.462, 23.762], [7.078, 0.321, 19.673], [8.426, 9.212, 22.001], [4.448, 3.864, 20.128], [9.544, 7.384, 20.157], [4.288, 7.466, 22.3], [1.639, 7.464, 19.888], [8.105, 7.461, 23.818], [2.851, 3.963, 23.822], [4.496, 7.495, 20.264], [5.663, 3.965, 23.77], [3.169, 3.51, 16.821], [8.103, 3.963, 23.814], [1.701, 9.212, 23.395], [9.725, 4.126, 20.208], [0.409, 7.463, 23.762], [8.096, 6.142, 17.387], [6.524, 4.646, 15.307], [5.266, 5.704, 19.531], [5.584, 2.131, 15.242], [10.33, 2.248, 19.61], [0.452, 5.707, 21.806], [6.935, 7.025, 19.699], [1.702, 5.711, 23.394], [6.958, 5.713, 23.395], [3.136, 1.855, 14.118], [2.323, 8.392, 16.825], [5.111, 6.681, 17.709], [9.539, 0.464, 22.289], [3.174, 9.215, 22.009], [2.85, 0.464, 23.824], [3.174, 5.714, 22.008], [0.449, 2.211, 21.807], [8.105, 0.462, 23.817], [4.29, 0.464, 22.3], [1.678, 3.222, 19.343], [8.553, 5.762, 19.259], [0.297, 8.969, 19.702], [6.167, 8.974, 19.661], [4.29, 3.965, 22.298], [4.71, 9.338, 18.495], [3.539, 2.471, 18.738], [6.418, 5.968, 13.062], [0.451, 9.208, 21.807], [8.422, 2.212, 22.001], [1.703, 2.212, 23.394], [2.848, 7.463, 23.823], [1.32, 5.423, 19.697], [3.846, 2.093, 15.828], [6.938, 0.983, 10.692], [0.826, 5.14, 14.775], [8.355, 2.257, 18.766], [6.735, 7.385, 17.124], [3.07, 5.786, 18.765], [0.576, 3.416, 16.555], [5.188, 3.373, 13.157], [0.723, 2.763, 13.661], [2.81, 5.934, 16.172], [8.809, 3.346, 15.718], [8.792, 5.726, 15.085], [7.817, 0.951, 16.384], [10.125, 9.395, 17.802], [7.35, 8.96, 17.908], [7.784, 2.739, 12.439], [8.936, 1.266, 14.164]]}, "structure_after_r2SCAN": {"cell_angstrom": [10.5, 10.5, 29.0], "elements": "O O Si O O O O O O O Si O O O Si Si O O Si Si O O Si Si O O Si O Si Si O Si Si Si Si Si O Si Si O Si O Si O O O O O Si O O O O O O Si O O O O O O O Si O O Si O O O O O O Hf Hf Hf O O O Hf O O O O O Hf O O O Hf Hf Hf O O O Hf O O O O O Hf O O O O O O O Hf O O O O Hf O Hf O O Hf Hf O O O Hf O O O O O Hf O Hf Hf Hf Hf O Hf O O O Hf O Hf Ga Sr O O Ga O Sr Sr O Sr O Sr O O O O Sr", "tags": "10100010110100101111011010000011100011111111101011110000100000100001011122112221211122111112122221211212212122121111121221112222222111121112222111111111111111111", "positions_angstrom": [[8.469, 8.892, 10.025], [10.096, 2.97, 6.1], [1.298, 9.76, 11.347], [10.276, 7.886, 8.223], [8.275, 9.634, 7.579], [0.673, 5.413, 7.341], [6.374, 6.608, 10.43], [6.567, 9.819, 5.434], [1.213, 6.191, 9.757], [1.316, 0.604, 12.274], [7.968, 6.648, 6.448], [6.237, 7.366, 15.114], [10.433, 0.871, 7.644], [6.603, 4.826, 8.441], [6.507, 7.187, 11.94], [10.237, 1.318, 6.089], [4.151, 5.614, 14.241], [0.747, 0.626, 14.89], [8.762, 3.774, 11.724], [2.231, 5.439, 10.78], [8.426, 7.992, 5.593], [4.4, 1.948, 11.235], [5.667, 5.966, 14.514], [3.906, 7.888, 7.999], [3.434, 6.478, 11.119], [9.047, 0.356, 5.465], [1.273, 0.52, 8.475], [5.052, 3.951, 6.619], [8.095, 9.594, 5.967], [8.754, 8.41, 8.531], [5.442, 4.107, 10.575], [3.86, 8.035, 11.06], [4.178, 3.087, 10.162], [2.573, 0.771, 5.935], [4.541, 2.48, 7.07], [5.128, 10.182, 6.1], [2.661, 8.938, 11.672], [1.504, 1.429, 13.67], [8.844, 9.023, 11.622], [7.997, 7.762, 12.264], [6.614, 5.072, 10.014], [5.24, 8.245, 11.941], [0.524, 4.476, 13.299], [2.896, 4.091, 10.179], [1.531, 5.041, 12.182], [2.347, 10.496, 7.371], [8.911, 1.404, 9.713], [4.578, 6.407, 7.85], [10.076, 2.459, 9.568], [9.446, 4.73, 12.887], [8.255, 10.336, 12.273], [8.035, 4.707, 10.635], [7.896, 7.128, 8.018], [5.435, 1.147, 6.782], [3.135, 2.264, 6.274], [9.962, 4.317, 7.062], [2.704, 1.133, 17.013], [4.354, 2.448, 8.676], [2.32, 7.533, 7.76], [6.473, 6.124, 6.091], [8.878, 5.3, 6.338], [1.109, 0.936, 5.254], [4.123, 8.469, 9.504], [0.96, 6.769, 8.235], [9.624, 3.639, 8.509], [4.681, 8.892, 6.985], [5.628, 5.337, 7.242], [1.174, 1.96, 9.299], [3.78, 10.468, 5.176], [-0.029, 8.889, 11.764], [10.126, 3.221, 11.03], [1.26, 9.965, 9.721], [5.27, 5.868, 21.612], [6.524, 2.366, 23.194], [6.86, 2.958, 16.401], [6.046, 2.404, 19.626], [7.993, 5.87, 21.799], [5.27, 2.366, 21.612], [5.232, 0.617, 23.568], [2.833, 8.206, 18.45], [5.231, 7.623, 23.568], [1.627, 9.93, 18.821], [9.407, 0.487, 19.941], [-0.256, 5.604, 18.03], [-0.022, 4.118, 23.56], [9.109, 7.618, 22.087], [-0.202, 1.474, 17.64], [5.224, 2.668, 17.858], [6.56, 4.547, 19.376], [1.116, 10.356, 16.85], [8.153, 0.278, 17.901], [6.527, 9.365, 23.194], [4.075, 1.264, 19.825], [2.745, 2.369, 21.808], [5.273, 9.363, 21.61], [9.107, 4.118, 22.086], [-0.022, 0.618, 23.561], [6.713, 0.444, 19.513], [7.994, 9.367, 21.8], [4.016, 4.004, 19.937], [9.139, 7.549, 19.967], [3.857, 7.621, 22.098], [1.25, 7.593, 19.723], [7.674, 7.616, 23.617], [2.419, 4.118, 23.62], [4.095, 7.642, 20.062], [5.231, 4.12, 23.569], [2.957, 3.626, 16.695], [7.672, 4.118, 23.612], [1.27, 9.367, 23.194], [9.3, 4.253, 20.006], [-0.023, 7.618, 23.561], [7.752, 6.3, 17.258], [6.386, 4.725, 15.284], [4.869, 5.834, 19.342], [5.413, 2.221, 15.206], [9.931, 2.396, 19.388], [0.021, 5.862, 21.604], [6.528, 7.16, 19.536], [1.271, 5.866, 23.192], [6.526, 5.868, 23.193], [2.996, 1.872, 14.047], [1.974, 8.515, 16.629], [4.764, 6.795, 17.51], [9.108, 0.619, 22.088], [2.742, 9.371, 21.808], [2.418, 0.619, 23.623], [2.743, 5.87, 21.806], [0.017, 2.366, 21.606], [7.674, 0.617, 23.615], [3.859, 0.619, 22.099], [1.278, 3.345, 19.116], [8.151, 5.909, 19.118], [-0.073, 9.095, 19.524], [5.761, 9.115, 19.476], [3.859, 4.121, 22.097], [4.334, 9.464, 18.28], [3.18, 2.567, 18.594], [6.373, 5.946, 12.984], [0.02, 9.363, 21.606], [7.991, 2.367, 21.8], [1.272, 2.368, 23.192], [2.417, 7.618, 23.621], [0.946, 5.57, 19.503], [3.677, 2.181, 15.756], [6.884, 0.996, 10.656], [0.68, 5.226, 14.707], [7.943, 2.398, 18.493], [6.384, 7.513, 16.943], [2.683, 5.937, 18.556], [0.436, 3.49, 16.436], [5.116, 3.367, 13.112], [0.618, 2.838, 13.594], [2.684, 6.054, 15.965], [8.647, 3.422, 15.654], [8.668, 5.813, 15.07], [7.583, 1.015, 16.211], [9.778, 9.477, 17.611], [6.982, 9.081, 17.746], [7.698, 2.752, 12.364], [8.787, 1.329, 14.102]]}, "run_times": ["melt and quench of 2 cells with the learned potential PET-MAD, 64 runs (161 atoms): 2,079 to 7,228 s each on 4 vCPUs (AMD EPYC, Intel Xeon).", "r²SCAN relaxation, 128 runs (161 atoms): 100 to 903 s each on 16 vCPUs (AMD EPYC, Intel Xeon).", "HSE06 single point, 4 runs (161 atoms): 386 to 603 s each on 16 vCPUs (AMD EPYC)."]}